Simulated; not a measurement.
{"formula": "C6H22B10Ge2", "space_group": "P2/c", "property": "orbital make-up of the electronic states", "method": {"name": "r²SCAN+rVV10, with Löwdin's projections of the states", "program": "our DFT code", "known_error": "In our tests on 61 crystals, our DFT code and VASP agreed within 0.05 eV on a centre and 1 point on a share nine times in ten, but another choice of orbitals often changes a share by 10 to 60% of itself, and typically moves a centre by 0.1 eV, or by 0.3 for an early metal's d and 0.7 for a metal's p."}, "notes": ["Our DFT code projects the states on free atoms' orbitals, made orthogonal by Löwdin's method, and our own script averages over energy, so counts and shares are approximate.", "A shell's centre is the mean energy of the middle 80% of its filled states, over all its element's atoms, and its marks are the means around their 10% and 90% points. Its count includes its share of the bonds, so a formally empty shell has one too.", "The shares of the highest filled and the lowest empty state are means over any states that are degenerate with them. Those within 0.3 eV can differ, since a flatter band nearby can outweigh that state.", "The rest of the states lies in shells that aren't named, such as most elements' outer s, or in no orbital, as between the atoms.", "The remaining notes are on the crystal's structure and ground state.", "In a crystal of molecules, the gap in r²SCAN+rVV10 was typically 35 to 45% narrower than by G₀W₀ in our tests."], "structure": {"cell": {"a": 6.667, "b": 8.567, "c": 13.669, "beta": 112.08}, "sites": [["Ge", "4g", 0.0122, 0.222, 0.3413], ["B", "4g", 0.0084, 0.2249, 0.8164], ["B", "4g", 0.1292, 0.3921, 0.6645], ["B", "4g", 0.1566, 0.3923, 0.8801], ["B", "4g", 0.2287, 0.5051, 0.2857], ["B", "4g", 0.2334, 0.2889, 0.7866], ["C", "4g", 0.0079, 0.4547, 0.3131], ["C", "4g", 0.2423, 0.1635, 0.13], ["C", "4g", 0.2846, 0.1659, 0.4532], ["H", "4g", 0.0144, 0.1079, 0.8642], ["H", "4g", 0.2186, 0.409, 0.6048], ["H", "4g", 0.1975, 0.1452, 0.0455], ["H", "4g", 0.3115, 0.0562, 0.172], ["H", "4g", 0.2655, 0.4098, 0.9707], ["H", "4g", 0.3503, 0.0611, 0.4311], ["H", "4g", 0.2577, 0.1437, 0.5258], ["H", "4g", 0.3631, 0.2558, 0.1562], ["H", "4g", 0.3758, 0.4168, 0.3091], ["H", "4g", 0.3994, 0.2194, 0.8128], ["H", "4g", 0.4012, 0.2606, 0.4668]], "relaxed_in": "r²SCAN+rVV10", "starting_structure": "a measured one from the Crystallography Open Database"}, "values": {"filled_shells": {"Ge 4s": {"electrons_per_atom": 1.1, "centre_eV": -7.6, "lower_mark_eV": -12.6, "upper_mark_eV": -4.4}, "Ge 4p": {"electrons_per_atom": 2.1, "centre_eV": -2.61, "lower_mark_eV": null, "upper_mark_eV": -0.1}, "B 2p": {"electrons_per_atom": 2.3, "centre_eV": -3.72, "lower_mark_eV": null, "upper_mark_eV": -1.4}, "C 2p": {"electrons_per_atom": 3.4, "centre_eV": -3.76, "lower_mark_eV": -7.7, "upper_mark_eV": -1.2}, "H 1s": {"electrons_per_atom": 0.8, "centre_eV": -4.0, "lower_mark_eV": -9.5, "upper_mark_eV": -1.6}}, "shares_within_0.3_eV_of_the_valence_band_top_percent": {"Ge 4p": 55, "C 2p": 23, "H 1s": 8, "B 2p": 8, "Ge 4s": 3, "the rest": 3}, "shares_within_0.3_eV_of_the_conduction_band_bottom_percent": {"B 2p": 38, "C 2p": 22, "Ge 4p": 19, "H 1s": 6, "Ge 4s": 4, "the rest": 11}, "shares_of_the_highest_filled_state_percent": {"Ge 4p": 55, "C 2p": 24, "B 2p": 8, "H 1s": 8, "Ge 4s": 2, "the rest": 3}, "shares_of_the_lowest_empty_state_percent": {"B 2p": 36, "Ge 4p": 25, "C 2p": 15, "H 1s": 6, "Ge 4s": 3, "the rest": 15}}, "ground_state": {"method": "r²SCAN+rVV10", "program": "our DFT code", "energy_above_hull_meV_per_atom": 78, "magnetic_order": "none"}, "notes_on_the_results": {"notes": ["Part of Ge 4p lies far down, among the s bands, which pull its lower mark down to −10.3 eV, so that isn't given as a value.", "Part of B 2p lies far down, among the s bands, which pull its lower mark down to −9.4 eV, so that isn't given as a value.", "Energies are from the valence-band top, and states are counted down to −12 eV, or −17 for Ge 4s, Ge 4p, B 2p and C 2p. A shell may have gaps between its marks, so its centre is a mean and needn't be a level. Weight in a distant band can pull a mark far out, and the centre too.", "The remaining notes are on the crystal's structure and ground state.", "Its volume ends 9% smaller than in the measured structure from which it began. The calculation leaves out thermal and zero-point expansion."]}, "run_times": {"this_property": ["Our DFT code, r²SCAN+rVV10 single point with density of states (80 atoms, 36 k-points, 315-point k-mesh for the density of states): 3.9 min on 16 vCPUs (Intel Xeon)."]}}